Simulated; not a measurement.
{"formula": "C20H14S2", "space_group": "P2_1/c", "property": "orbital make-up of the electronic states", "method": {"name": "r²SCAN+rVV10, with Löwdin's projections of the states", "program": "our DFT code", "known_error": "In our tests on 61 crystals, our DFT code and VASP agreed within 0.05 eV on a centre and 1 point on a share nine times in ten, but another choice of orbitals often changes a share by 10 to 60% of itself, and typically moves a centre by 0.1 eV, or by 0.3 for an early metal's d and 0.7 for a metal's p."}, "notes": ["Our DFT code projects the states on free atoms' orbitals, made orthogonal by Löwdin's method, and our own script averages over energy, so counts and shares are approximate.", "A shell's centre is the mean energy of the middle 80% of its filled states, over all its element's atoms, and its marks are the means around their 10% and 90% points. Its count includes its share of the bonds, so a formally empty shell has one too.", "Energies are from the valence-band top, and states are counted down to −12 eV, or −17 for C 2p and S 3p. A shell may have gaps between its marks, so its centre is a mean and needn't be a level. Weight in a distant band can pull a mark far out, and the centre too.", "The shares of the highest filled and the lowest empty state are means over any states that are degenerate with them. Those within 0.3 eV can differ, since a flatter band nearby can outweigh that state.", "The rest of the states lies in shells that aren't named, such as most elements' outer s, or in no orbital, as between the atoms."], "caution": "The crystal's structure or ground state is in some doubt; see the notes after the results.", "values": {"filled_shells": {"C 2p": {"electrons_per_atom": 3.1, "centre_eV": null, "lower_mark_eV": null, "upper_mark_eV": -2.3}, "H 1s": {"electrons_per_atom": 0.7, "centre_eV": -6.63, "lower_mark_eV": -10.1, "upper_mark_eV": -4.1}, "S 3p": {"electrons_per_atom": 4.0, "centre_eV": -4.52, "lower_mark_eV": -9.0, "upper_mark_eV": -1.6}}, "shares_within_0.3_eV_of_the_valence_band_top_percent": {"C 2p": 82, "S 3p": 15, "H 1s": 1, "the rest": 1}, "shares_within_0.3_eV_of_the_conduction_band_bottom_percent": {"C 2p": 95, "H 1s": 2, "the rest": 4}, "shares_of_the_highest_filled_state_percent": {"C 2p": 84, "S 3p": 14, "H 1s": 1, "the rest": 1}, "shares_of_the_lowest_empty_state_percent": {"C 2p": 94, "H 1s": 2, "the rest": 4}}, "structure": {"cell": {"a": 14.052, "b": 7.265, "c": 6.941, "beta": 99.25}, "sites": [["C", "4e", 0.0426, 0.0428, 0.1939], ["C", "4e", 0.0551, 0.5796, 0.3704], ["C", "4e", 0.0869, 0.0859, 0.3859], ["C", "4e", 0.0995, 0.5393, 0.5601], ["C", "4e", 0.1832, 0.0493, 0.4464], ["C", "4e", 0.1989, 0.576, 0.6244], ["C", "4e", 0.2387, 0.5325, 0.8119], ["C", "4e", 0.2409, 0.0852, 0.632], ["C", "4e", 0.3347, 0.0369, 0.6426], ["C", "4e", 0.4133, 0.0577, 0.8117], ["H", "4e", 0.0443, 0.1492, 0.4851], ["H", "4e", 0.0973, 0.6417, 0.2695], ["H", "4e", 0.2126, 0.1463, 0.7534], ["H", "4e", 0.2413, 0.637, 0.5233], ["H", "4e", 0.3831, 0.1025, 0.9393], ["H", "4e", 0.4517, 0.5718, 0.3467], ["H", "4e", 0.4666, 0.1597, 0.7831], ["S", "4e", 0.3587, 0.5592, 0.9229]], "relaxed_in": "r²SCAN+rVV10", "starting_structure": "a measured one from the Crystallography Open Database"}, "ground_state": {"method": "r²SCAN+rVV10", "program": "our DFT code", "energy_above_hull_meV_per_atom": 134, "magnetic_order": "none"}, "notes_on_the_results": {"notes": ["Part of C 2p lies far down, among the s bands, which pull its lower mark down to −12.5 eV, and can pull its centre too, which comes out at −6.40 eV, so neither is given as a value.", "The remaining notes are on the crystal's structure and ground state.", "In our tests on crystals of molecules, so narrow a gap in r²SCAN+rVV10 was typically 25 to 40% narrower than HSE06's, which may itself be too narrow."]}, "run_times": {"this_property": ["Our DFT code, r²SCAN+rVV10 single point with density of states (72 atoms, 48 k-points, 256-point k-mesh for the density of states): 2.7 min on 16 vCPUs (Intel Xeon)."]}}